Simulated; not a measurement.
{"formula": "BiSBr", "space_group": "Pnma", "property": "the band gap in LAK, TASK, mTASK or HLE17, semilocal stand-ins for a hybrid", "method": {"name": "a meta-GGA made for gaps, starting from the crystal as relaxed in r²SCAN+rVV10", "program": "VASP 6.6.1", "settings": {"functional": "LAK"}, "run_in": "LAK", "in_general": "Each meta-GGA is self-consistent on the ground state's structure and magnetic order, without spin–orbit coupling. Against measured gaps, our mean signed errors for s–p semiconductors and for insulators over 4.5 eV were: TASK +0.1 and −0.5 eV, mTASK +0.4 and +0.5, LAK −0.2 and −2.4, HLE17 −0.3 and −1.7, and r²SCAN −0.6 and −2.5. All were low for oxides with empty d shells, and TASK averaged −0.7 in oxides and fluorides. VASP gives the levels, and our own scripts find the band edges. Any check in GPAW calls Libxc through a wrapper of our own for LAK and HLE17, and makes some of its PAW files afresh."}, "structure": {"cell": {"a": 8.23, "b": 4.06, "c": 9.821}, "sites": [["Bi", "4c", 0.1366, 0.25, 0.132], ["S", "4c", 0.3344, 0.25, 0.4483], ["Br", "4c", 0.0106, 0.25, 0.6742]], "relaxed_in": "r²SCAN+rVV10", "starting_structure": "a calculated one from the Materials Project"}, "values": {"band_gap_in_LAK_in_eV": 2.59, "excess_of_the_least_direct_gap_over_the_band_gap_in_LAK_in_eV": 0.06}, "notes_on_the_results": {"notes": ["Band gap in LAK, by VASP, on the structure that r²SCAN+rVV10 gave: 2.59 eV, indirect, from a point near k = (0, 0.19, 0) to a point near k = (0.2, 0, 0.34). The least direct gap is 2.65 eV, at a point near k = (0.2, 0, 0.34). Here k is in the reciprocal axes of the conventional cell.", "Band gap in r²SCAN+rVV10 itself, by our DFT code in the ground state: 2.27 eV, indirect, from a point near k = (0, 0.19, 0) to a point near k = (0.22, 0, 0.36)."]}, "run_times": {"this_calculation": ["VASP, LAK ground state and band-edge search (12 atoms, 36 k-points): 4.6 min on 16 vCPUs (AMD EPYC)."]}}